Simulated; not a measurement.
{"series": "Capture at the (+2/+1) level of Sn_Ga in β-Ga₂O₃, alone and with a neighbouring defect", "what_changes": "the neighbour", "about": "These values are gathered from the members' own records, and the series may have further members that aren't given here. A pair of members is compared in the methods that have both. The methods disagree on it if two put it in opposite orders, each by more than any stated margin, and it's otherwise too close to tell if one is within that margin. Signs are counted likewise. A percentage is null where the mean size is within the margin. Agreement between methods doesn't show that they're right.", "quantities": [{"quantity": "the level above the valence band, in eV", "methods_and_checks": ["DFT, in supercells of 120 to 224 sites, with the screened hybrid HSE06, r²SCAN with 1/ε∞ of exact exchange (DD-r²SCAN), the middle-range hybrid HISS and plain r²SCAN. Each has its own band edges and its own curves, along the line between the two charges' minima. A small v is a vacancy. HSE06's levels passed their lab check, missing 55 measured ones, mostly in Si, Ge and GaN, by 0.13 eV on average (10% of the gap), while HISS's and r²SCAN's failed it. HSE06's differences within a host missed by 0.14 eV, nearly their own mean size, its only three in oxides were about 0.4 eV too shallow, and no gate oxide or silicon nitride was checked."], "members": [{"member": "Sn_Ga–v_Ga", "note": "It lies on site 1 of Ga's 2 kinds (4 O at a mean 1.84 Å in the crystal) and site 2 of Ga's 2 kinds (6 O at a mean 2.00 Å in the crystal). +1 is never the stable charge. Its own record has further notes.", "DD-r²SCAN": 2.26, "HISS": 2.08, "r²SCAN": 0.62}, {"member": "Li_Ga–Sn_Ga", "note": "It lies on site 1 of Ga's 2 kinds (4 O at a mean 1.84 Å in the crystal) and site 2 of Ga's 2 kinds (6 O at a mean 2.00 Å in the crystal). Its own record has further notes. It's outside the gap in r²SCAN.", "HISS": 1.48, "r²SCAN": -0.05}, {"member": "N_O–Sn_Ga", "note": "It lies on site 2 of Ga's 2 kinds (6 O at a mean 2.00 Å in the crystal) and site 3 of O's 3 kinds (3 Ga at a mean 1.87 Å in the crystal). Its own record has further notes.", "r²SCAN": 0.08}, {"member": "Sn_Ga–O_i", "note": "It lies on site 2 of Ga's 2 kinds (6 O at a mean 2.00 Å in the crystal). Its own record has further notes.", "DD-r²SCAN": 1.8, "HISS": 1.69, "r²SCAN": 0.28}, {"member": "F_O–Sn_Ga", "note": "It lies on site 1 of O's 3 kinds (3 Ga at a mean 1.91 Å in the crystal) and site 2 of Ga's 2 kinds (6 O at a mean 2.00 Å in the crystal). +1 is never the stable charge. Its own record has further notes. It's outside the gap in r²SCAN.", "DD-r²SCAN": 4.84, "HISS": 4.88, "r²SCAN": 3.11}, {"member": "S_O–Sn_Ga", "note": "It lies on site 1 of O's 3 kinds (3 Ga at a mean 1.91 Å in the crystal) and site 2 of Ga's 2 kinds (6 O at a mean 2.00 Å in the crystal). +2 is never the stable charge. Its own record has further notes. It's outside the gap in r²SCAN.", "DD-r²SCAN": 1.19, "HISS": 1.02, "r²SCAN": -0.09}, {"member": "Sn_Ga–Ti_Ga", "note": "It lies on site 2 of Ga's 2 kinds (6 O at a mean 2.00 Å in the crystal) and site 2 of Ga's 2 kinds (6 O at a mean 2.00 Å in the crystal). Its own record has further notes.", "DD-r²SCAN": 3.62, "HISS": 3.37, "r²SCAN": 2.62}, {"member": "Sn_Ga–Zn_Ga", "note": "It lies on site 1 of Ga's 2 kinds (4 O at a mean 1.84 Å in the crystal) and site 2 of Ga's 2 kinds (6 O at a mean 2.00 Å in the crystal). Its own record has further notes. It's outside the gap in r²SCAN.", "HISS": 0.93, "r²SCAN": -0.33}]}, {"quantity": "the mean of the two charges' relaxation energies, in eV", "methods_and_checks": ["DFT, in supercells of 120 to 224 sites, with the screened hybrid HSE06, r²SCAN with 1/ε∞ of exact exchange (DD-r²SCAN), the middle-range hybrid HISS and plain r²SCAN. Each has its own band edges and its own curves, along the line between the two charges' minima. A small v is a vacancy. These missed their lab check: 20 in HSE06, mostly in GaN, were too large by 0.17 eV on average (53% of their mean), as an offset and not a factor, though changes within a host were good to 28%."], "members": [{"member": "Sn_Ga–v_Ga", "note": "It lies on site 1 of Ga's 2 kinds (4 O at a mean 1.84 Å in the crystal) and site 2 of Ga's 2 kinds (6 O at a mean 2.00 Å in the crystal). +1 is never the stable charge. Its own record has further notes. r²SCAN's rests on an extended curve.", "DD-r²SCAN": 1.35, "HISS": 1.4, "r²SCAN": 1.02}, {"member": "Li_Ga–Sn_Ga", "note": "It lies on site 1 of Ga's 2 kinds (4 O at a mean 1.84 Å in the crystal) and site 2 of Ga's 2 kinds (6 O at a mean 2.00 Å in the crystal). Its own record has further notes. r²SCAN's rests on an extended curve.", "DD-r²SCAN": 1.35, "HISS": 1.44, "r²SCAN": 0.71}, {"member": "N_O–Sn_Ga", "note": "It lies on site 2 of Ga's 2 kinds (6 O at a mean 2.00 Å in the crystal) and site 3 of O's 3 kinds (3 Ga at a mean 1.87 Å in the crystal). Its own record has further notes. HSE06's, DD-r²SCAN's, HISS's and r²SCAN's rest on an extended curve. In r²SCAN the relaxation energy of N_O–Sn_Ga(+2) is from a calculated point that the curves leave out, where the carrier has partly spread.", "DD-r²SCAN": 3.44, "HISS": 3.77}, {"member": "Sn_Ga–O_i", "note": "It lies on site 2 of Ga's 2 kinds (6 O at a mean 2.00 Å in the crystal). Its own record has further notes. r²SCAN's rests on an extended curve.", "DD-r²SCAN": 1.76, "HISS": 1.84}, {"member": "F_O–Sn_Ga", "note": "It lies on site 1 of O's 3 kinds (3 Ga at a mean 1.91 Å in the crystal) and site 2 of Ga's 2 kinds (6 O at a mean 2.00 Å in the crystal). +1 is never the stable charge. Its own record has further notes. HSE06's, DD-r²SCAN's and HISS's rest on an extended curve."}, {"member": "S_O–Sn_Ga", "note": "It lies on site 1 of O's 3 kinds (3 Ga at a mean 1.91 Å in the crystal) and site 2 of Ga's 2 kinds (6 O at a mean 2.00 Å in the crystal). +2 is never the stable charge. Its own record has further notes. r²SCAN's rests on an extended curve.", "HISS": 1.27, "r²SCAN": 0.73}, {"member": "Sn_Ga–Ti_Ga", "note": "It lies on site 2 of Ga's 2 kinds (6 O at a mean 2.00 Å in the crystal) and site 2 of Ga's 2 kinds (6 O at a mean 2.00 Å in the crystal). Its own record has further notes. r²SCAN's rests on an extended curve.", "DD-r²SCAN": 1.18, "HISS": 1.22, "r²SCAN": 0.89}, {"member": "Sn_Ga–Zn_Ga", "note": "It lies on site 1 of Ga's 2 kinds (4 O at a mean 1.84 Å in the crystal) and site 2 of Ga's 2 kinds (6 O at a mean 2.00 Å in the crystal). Its own record has further notes. HSE06's and r²SCAN's rest on an extended curve.", "DD-r²SCAN": 1.28, "HISS": 1.37}]}, {"quantity": "the classical barrier to capturing an electron, in eV, where the level is in the gap and the curves give one under 2.5", "methods_and_checks": ["DFT, in supercells of 120 to 224 sites, with the screened hybrid HSE06, r²SCAN with 1/ε∞ of exact exchange (DD-r²SCAN), the middle-range hybrid HISS and plain r²SCAN. Each has its own band edges and its own curves, along the line between the two charges' minima. A small v is a vacancy. These missed their lab check: half of 16 in HSE06 were 0.12 to 2.3 eV where the measured activation energy is under 0.09, so a high one doesn't show that the real capture is slow."], "members": [{"member": "Sn_Ga–v_Ga", "note": "It lies on site 1 of Ga's 2 kinds (4 O at a mean 1.84 Å in the crystal) and site 2 of Ga's 2 kinds (6 O at a mean 2.00 Å in the crystal). +1 is never the stable charge. Its own record has further notes. HSE06's, DD-r²SCAN's and r²SCAN's rest on an extended curve."}, {"member": "Li_Ga–Sn_Ga", "note": "It lies on site 1 of Ga's 2 kinds (4 O at a mean 1.84 Å in the crystal) and site 2 of Ga's 2 kinds (6 O at a mean 2.00 Å in the crystal). Its own record has further notes. HSE06's is not found, as the level stops moving. DD-r²SCAN's and HISS's rest on an extended curve. In HSE06 the carrier moves to other atoms on the way to the conduction band, and the curves follow it."}, {"member": "N_O–Sn_Ga", "note": "It lies on site 2 of Ga's 2 kinds (6 O at a mean 2.00 Å in the crystal) and site 3 of O's 3 kinds (3 Ga at a mean 1.87 Å in the crystal). Its own record has further notes. HSE06's, DD-r²SCAN's, HISS's and r²SCAN's rest on an extended curve.", "DD-r²SCAN": 0.01, "HISS": 0.08, "r²SCAN": 0.05}, {"member": "Sn_Ga–O_i", "note": "It lies on site 2 of Ga's 2 kinds (6 O at a mean 2.00 Å in the crystal). Its own record has further notes."}, {"member": "F_O–Sn_Ga", "note": "It lies on site 1 of O's 3 kinds (3 Ga at a mean 1.91 Å in the crystal) and site 2 of Ga's 2 kinds (6 O at a mean 2.00 Å in the crystal). +1 is never the stable charge. Its own record has further notes. HSE06's, DD-r²SCAN's and HISS's rest on an extended curve."}, {"member": "S_O–Sn_Ga", "note": "It lies on site 1 of O's 3 kinds (3 Ga at a mean 1.91 Å in the crystal) and site 2 of Ga's 2 kinds (6 O at a mean 2.00 Å in the crystal). +2 is never the stable charge. Its own record has further notes. DD-r²SCAN's and HISS's rest on an extended curve."}, {"member": "Sn_Ga–Ti_Ga", "note": "It lies on site 2 of Ga's 2 kinds (6 O at a mean 2.00 Å in the crystal) and site 2 of Ga's 2 kinds (6 O at a mean 2.00 Å in the crystal). Its own record has further notes. r²SCAN's rests on an extended curve.", "r²SCAN": 0.05}, {"member": "Sn_Ga–Zn_Ga", "note": "It lies on site 1 of Ga's 2 kinds (4 O at a mean 1.84 Å in the crystal) and site 2 of Ga's 2 kinds (6 O at a mean 2.00 Å in the crystal). Its own record has further notes. HSE06's is 1.5 to 2.4, by where the extension begins. DD-r²SCAN's and HISS's rest on an extended curve. In HSE06 the range of the electron's barrier includes an extension from a point at which two orbitals seem to mix, which tends to be too high."}]}, {"quantity": "the classical barrier to capturing a hole, in eV, where the level is in the gap and the curves give one under 2.5", "methods_and_checks": ["DFT, in supercells of 120 to 224 sites, with the screened hybrid HSE06, r²SCAN with 1/ε∞ of exact exchange (DD-r²SCAN), the middle-range hybrid HISS and plain r²SCAN. Each has its own band edges and its own curves, along the line between the two charges' minima. A small v is a vacancy. These missed their lab check: half of 16 in HSE06 were 0.12 to 2.3 eV where the measured activation energy is under 0.09, so a high one doesn't show that the real capture is slow."], "members": [{"member": "Sn_Ga–v_Ga", "note": "It lies on site 1 of Ga's 2 kinds (4 O at a mean 1.84 Å in the crystal) and site 2 of Ga's 2 kinds (6 O at a mean 2.00 Å in the crystal). +1 is never the stable charge. Its own record has further notes. r²SCAN's rests on an extended curve.", "r²SCAN": 0.03}, {"member": "Li_Ga–Sn_Ga", "note": "It lies on site 1 of Ga's 2 kinds (4 O at a mean 1.84 Å in the crystal) and site 2 of Ga's 2 kinds (6 O at a mean 2.00 Å in the crystal). Its own record has further notes. DD-r²SCAN's rests on an extended curve.", "DD-r²SCAN": 0.01, "HISS": 0.0}, {"member": "N_O–Sn_Ga", "note": "It lies on site 2 of Ga's 2 kinds (6 O at a mean 2.00 Å in the crystal) and site 3 of O's 3 kinds (3 Ga at a mean 1.87 Å in the crystal). Its own record has further notes."}, {"member": "Sn_Ga–O_i", "note": "It lies on site 2 of Ga's 2 kinds (6 O at a mean 2.00 Å in the crystal). Its own record has further notes. DD-r²SCAN's and r²SCAN's rest on an extended curve.", "DD-r²SCAN": 0.0, "HISS": 0.0}, {"member": "F_O–Sn_Ga", "note": "It lies on site 1 of O's 3 kinds (3 Ga at a mean 1.91 Å in the crystal) and site 2 of Ga's 2 kinds (6 O at a mean 2.00 Å in the crystal). +1 is never the stable charge. Its own record has further notes."}, {"member": "S_O–Sn_Ga", "note": "It lies on site 1 of O's 3 kinds (3 Ga at a mean 1.91 Å in the crystal) and site 2 of Ga's 2 kinds (6 O at a mean 2.00 Å in the crystal). +2 is never the stable charge. Its own record has further notes.", "DD-r²SCAN": 0.02, "HISS": 0.0}, {"member": "Sn_Ga–Ti_Ga", "note": "It lies on site 2 of Ga's 2 kinds (6 O at a mean 2.00 Å in the crystal) and site 2 of Ga's 2 kinds (6 O at a mean 2.00 Å in the crystal). Its own record has further notes."}, {"member": "Sn_Ga–Zn_Ga", "note": "It lies on site 1 of Ga's 2 kinds (4 O at a mean 1.84 Å in the crystal) and site 2 of Ga's 2 kinds (6 O at a mean 2.00 Å in the crystal). Its own record has further notes.", "DD-r²SCAN": 0.0, "HISS": 0.03}]}]}